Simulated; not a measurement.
{"material": "bilayer VS₂Cl₂", "family": "van der Waals bilayers", "design": {"layer": "VS2Cl2"}, "joint": "bilayer VS₂Cl₂", "method": "Two layers in vacuum, at 0 K, with their atoms and lattice relaxed in r²SCAN+rVV10 (PAW, 500 eV, and 700 eV for the lattice). They are also pressed up to 1.2 Å closer and relaxed again, and the lower minimum is kept. Stiffnesses are those between the layers' centres of mass, with each plane of atoms free to move as a whole, and that for shear is the mean of two directions. The parted layers keep the joint's lattice. Where a crystal has two unlike gaps that alternate, only one is calculated. What is given for one layer is the bottom one's, and the top one may differ. A gap under 0.05 eV is given as 0. None is given unless r²SCAN+rVV10's runs agree in each atom's moment and in the direct gap at the zone's centre, and HSE06 keeps the atoms' spins. The starting order of the spins was picked from collinear starts in one layer, in its own cell and three cells of twice the area, by single points in r²SCAN+rVV10. It needn't be the lowest, or the real crystal's. Another order replaces parallel spins, and a larger cell the layer's own, only if it is over 10 meV lower for each magnetic atom. No other spin state of the atoms, noncollinear order, order between the layers, stacking or charge-density wave is sought. The band gaps weren't checked against measurements.", "check_against_measurements": {"summary": "Against the shear modes of few-layer graphene, hBN and 18 stacks of chalcogenides, measured by Raman scattering or pump and probe, the mean shear stiffness was 38% off in a change between two of them, and it met the check's bar only without Bi₂Te₃ (Zhao et al., 2014), which had been set aside beforehand. It was too low in every case, and by 26 to 62% in the tellurides, among them MnBi₂Te₄ (Bartram et al., 2022), the only magnet or ternary, and one crystal's softer direction was threefold off (Froehlicher et al., 2017). Against breathing modes the normal stiffness was too low in 17 of 20 crystals, and most of its error is from Bi₂Te₃ and MnBi₂Te₄, whose measurements others contradict. The gap was 0.15 Å wider on average than 26 bulk crystals' (Crystallography Open Database), or 0.08 Å without the four whose outermost atoms are pnictogens. The work of separation missed its bar, and at 0.19 J/m² off in a change did no better than predicting none.", "properties": {"shear stiffness": {"bar": "met", "least_change_taken_as_resolved": "40%"}, "normal stiffness": {"bar": "missed, with an error in a change of 76% on all 20 crystals, against a bar of 28%, and 104% for predicting no change", "least_change_taken_as_resolved": "80%"}, "gap between the layers": {"bar": "missed, with an error in a change of 0.33 Å, against a bar of 0.15, and 0.64 for predicting no change", "least_change_taken_as_resolved": "0.35 Å"}}, "failed": {"work of separation": "an error in a change of 0.19 J/m², against a bar of 0.10 and 0.19 for predicting no change"}}, "caution": "Some of these results are doubtful; see the notes after them.", "start": "The layers began as they lie in a library's structure of the crystal, which a learned potential had relaxed, or had left as listed if it hardly moved it. The library doesn't list that structure as measured. Their gap began at 2.70 Å. Once relaxed, they were pressed 1.2 Å closer and relaxed again, which led to the same energy, within 0.002 J/m².", "spins": "Each layer of the joint began with 1 of its 2 magnetic atoms reversed. In the relaxed bilayer the magnetic atoms' moments, by Hirshfeld's division, have sizes of 1.14 μB on V. The cell's net moment is 0.00 μB.", "k_mesh": [10, 10], "values": {"normal_stiffness_GPa_per_nm": 47.4, "breathing_mode_per_cm": 38.3, "breathing_mode_share_of_rigid_motion": 0.99, "shear_stiffness_GPa_per_nm": 10.7, "shear_modes_per_cm": [16.5, 19.7], "gap_between_outermost_nuclei_angstrom": 2.323, "nearest_atoms": "S–S", "nearest_distance_angstrom": 3.5, "work_of_separation_J_per_m2": 0.228, "rigid_pull_angstrom_and_J_per_m2": [[-0.3625, 0.0495], [-0.1825, 0.0102], [-0.0025, 0.0], [0.1775, 0.0065], [0.3575, 0.0219], [0.5375, 0.0411], [0.7175, 0.0614], [0.8975, 0.0809], [1.0775, 0.0988]], "one_layer_as_it_lies_in_the_joint": {"method": "HSE06 without spin–orbit coupling", "band_gap_eV": 2.87}, "bilayer": {"method": "HSE06 without spin–orbit coupling", "band_gap_eV": 2.72}}, "structure_before_relaxing": {"lattice_angstrom": [[6.2378, 0.0, 0.0], [-3.1189, 5.4679, 0.0], [0.0, 0.0, 25.92]], "symbols": ["V", "V", "S", "Cl", "S", "S", "Cl", "Cl", "Cl", "S", "V", "V", "S", "Cl", "S", "S", "Cl", "Cl", "Cl", "S"], "positions_angstrom": [[0.0, 1.446, 9.688], [3.119, 4.022, 9.688], [6.186, 0.0, 11.61], [2.004, 2.277, 11.062], [0.052, 0.0, 7.767], [1.712, 0.0, 8.885], [4.234, 2.277, 8.314], [-1.115, 3.191, 11.062], [1.115, 3.191, 8.314], [4.526, 0.0, 10.492], [2.546, 1.446, 16.232], [-0.573, 4.022, 16.232], [2.495, 0.0, 18.153], [4.55, 2.277, 17.606], [2.598, 0.0, 14.31], [4.258, 0.0, 15.428], [0.542, 2.277, 14.858], [1.431, 3.191, 17.606], [3.661, 3.191, 14.858], [0.835, 0.0, 17.035]], "layer": [0, 0, 0, 0, 0, 0, 0, 0, 0, 0, 1, 1, 1, 1, 1, 1, 1, 1, 1, 1], "starting_moments_muB": [2.0, -2.0, 0.0, 0.0, 0.0, 0.0, 0.0, 0.0, 0.0, 0.0, 2.0, -2.0, 0.0, 0.0, 0.0, 0.0, 0.0, 0.0, 0.0, 0.0]}, "structure": {"lattice_angstrom": [[6.1323, 0.0, 0.0], [-3.0662, 5.5259, 0.0], [0.0, 0.0, 25.92]], "symbols": ["V", "V", "S", "Cl", "S", "S", "Cl", "Cl", "Cl", "S", "V", "V", "S", "Cl", "S", "S", "Cl", "Cl", "Cl", "S"], "positions_angstrom": [[0.023, 1.542, 9.914], [3.089, 3.984, 9.914], [6.078, 0.0, 11.8], [1.956, 2.339, 11.314], [0.097, 0.0, 8.035], [1.72, 0.0, 9.169], [4.23, 2.337, 8.507], [-1.11, 3.187, 11.314], [1.164, 3.189, 8.507], [4.456, 0.0, 10.665], [2.48, 1.542, 16.009], [-0.586, 3.984, 16.009], [2.407, 0.0, 17.888], [4.406, 2.337, 17.416], [2.557, 0.0, 14.123], [4.18, 0.0, 15.257], [0.547, 2.339, 14.609], [1.34, 3.189, 17.416], [3.614, 3.187, 14.609], [0.784, 0.0, 16.754]], "layer": [0, 0, 0, 0, 0, 0, 0, 0, 0, 0, 1, 1, 1, 1, 1, 1, 1, 1, 1, 1], "moments_muB": [1.14, -1.14, 0.0, -0.03, 0.0, 0.0, -0.03, 0.03, 0.03, 0.0, 1.14, -1.14, 0.0, -0.03, 0.0, 0.0, -0.03, 0.03, 0.03, 0.0]}, "notes_on_the_results": {"warnings": ["The band gaps are those of this static order of the spins, and the bilayer's can depend strongly on the order between its layers. r²SCAN and HSE06 can give ordered moments, and with them a gap, to a crystal that is really a metal."]}, "run_times": ["r²SCAN+rVV10 relaxation of the lattice in the DFT code, 2 runs (20 atoms): 430 to 572 s each on 32 vCPUs (AMD EPYC, Intel Xeon).", "r²SCAN+rVV10 relaxation, 3 runs (10 to 20 atoms): 34 to 71 s each on 32 vCPUs (AMD EPYC, Intel Xeon).", "r²SCAN+rVV10 single points, 90 runs (20 atoms): 17 to 142 s each on 32 vCPUs (AMD EPYC, Intel Xeon).", "r²SCAN+rVV10 and HSE06 band edges (10 atoms): 101 s on 16 vCPUs (AMD EPYC).", "r²SCAN+rVV10 and HSE06 band edges (20 atoms): 61 s on 32 vCPUs (AMD EPYC)."]}